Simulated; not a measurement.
{"material": "amorphous SiO₂/largely crystalline HfO₂ with an oxide layer of 75% La and 25% Mg", "family": "dipole layers between amorphous silica and largely crystalline hafnia", "design": {"dopant": "La", "codopant": "Mg", "share": 25}, "added_cations_1e14_per_cm2": {"La": 5.44, "Mg": 1.81}, "method": "Learned potentials made this structure. NEP89 quenched the two films, and PET-MAD relaxed them, and then, with every mass set to 25 u, melted the middle of the stack at 5000 K, held it at 3200 K for 4.5 ps, cooled it to 1400 K in 9 ps and then to 100 K, and relaxed it. r²SCAN at 500 eV (PAW, Γ point, dipole correction) then relaxed it for up to 12 steps, towards 0.12 eV/Å. Atoms tagged 0 stayed where the potentials put them, and those tagged 2 moved as one body. The undoped stacks' and crystalline oxides' values were calculated beforehand in the DFT code, with the same PAW files. A threshold shift is the vacuum step of a blank, which is the same stack with a layer of HfO₂, less this stack's.", "check_against_measurements": "This method missed its check: for six elements, differences between mean shifts were 0.32 V off, where 0.25 was allowed and predicting no change gives 0.44. That supports a large change's direction, and not its size. The other quantities are unchecked.", "limits": "There is no silicon channel, gate metal or fixed charge, and the layer was put at the interface by hand. The potentials have no explicit long-range electrostatics. PET-MAD's energies favour large dipoles more than r²SCAN's do, so it probably exaggerates differences between layers. The slab's free faces can set its gap. The melt's height is fixed by an assumed volume for each oxide, which the added thickness mostly repeats.", "note": "This is one small glass. Its step scatters from glass to glass by 0.6 to 1.2 V, depending on the layer, so only the mean of many is a prediction. A state's shares are as the DFT code divides it among the atoms, and another division would give other shares.", "zero_of_the_shifts": "The blank only adds HfO₂ to HfO₂, which should shift nothing, yet its vacuum step lies 0.26 ± 0.05 V from that of the stack with no layer, for an unknown cause. So the zero of these shifts is unsure by about that much, and those from the blank were mostly more negative than the measured ones.", "threshold_shift_of_all_cells_V": {"mean": -0.544, "standard_error": 0.069, "cells": 126, "mean_from_the_stack_with_no_layer": -0.279}, "r2SCAN": {"vacuum_step_hafnia_less_silica_eV": -2.312, "slab_gap_eV": 2.906, "highest_filled_state_shares": {"O": 0.95, "Si": 0.03, "Hf": 0.0, "Mg": 0.02, "La": 0.0}, "lowest_empty_state_shares": {"O": 0.39, "Si": 0.0, "Hf": 0.6, "Mg": 0.0, "La": 0.01}, "threshold_shift_V": 0.768, "largest_force_left_eV_per_angstrom": 0.058, "dopants": {"La": {"effective_coordination_number": 5.64, "oxygen_bond_angstrom": 2.442, "share_of_its_oxygens_on_Si": 0.58, "share_of_its_oxygens_on_Hf": 0.42}, "Mg": {"effective_coordination_number": 4.08, "oxygen_bond_angstrom": 2.033, "share_of_its_oxygens_on_Si": 1.0, "share_of_its_oxygens_on_Hf": 0.22}}, "Si_O_Si_bridges": 39, "oxygens_on_one_Si": 18, "O_O_bonds": 0}, "structure_from_the_learned_potentials": {"cell_angstrom": [10.5, 10.5, 29.0], "elements": "O Si Si Si O O O Si O O O O O O O Si O O Si Si O O Si O O Si O O Si O Si O Si O Si O O O Si O O O O O Si Si O O O Si O O O O Si O O Si O O O O O Si O Si O Si Si Si O O O O O Hf O Hf O O Hf Hf Hf Hf Hf O O O Hf O O O O Hf O Hf O O O O O O O O O O O O O Hf O Hf Hf O Hf Hf O O O O Hf Hf O O O Hf O O Hf O Hf Hf Hf O O O Hf O O O O Hf O O Mg O O La O O La Mg O O O O La O O La La O La", "tags": "1110101001101010110001001000111010000111111011110110101010000101001110101111211111112121212222212212122212221221222111112111222111222211221221211111111111111111111", "positions_angstrom": [[1.472, 5.026, 12.778], [4.644, 6.801, 11.908], [4.05, 5.933, 15.103], [6.634, 8.382, 7.414], [10.226, 9.309, 15.706], [3.826, 2.789, 8.729], [5.746, 0.913, 11.864], [9.465, 2.589, 8.182], [0.504, 2.255, 7.718], [5.899, 6.048, 11.173], [0.98, 8.891, 9.984], [0.215, 10.23, 7.676], [2.545, 6.482, 15.333], [9.564, 5.928, 5.995], [3.302, 6.085, 11.354], [0.152, 10.073, 6.04], [8.128, 1.738, 11.525], [7.982, 4.409, 10.858], [8.408, 1.641, 5.745], [4.251, 2.934, 7.19], [5.741, 6.997, 7.416], [4.649, 8.382, 11.606], [5.97, 5.375, 7.337], [7.142, 5.053, 6.273], [9.85, 4.946, 17.85], [5.689, 0.572, 6.007], [8.088, 7.968, 6.871], [10.138, 7.206, 8.305], [8.886, 3.101, 11.139], [0.698, 3.185, 14.543], [6.451, 4.72, 10.408], [8.391, 1.663, 7.38], [3.389, 1.577, 9.746], [6.766, 9.087, 8.856], [2.854, 0.858, 6.053], [1.548, 0.157, 5.381], [4.211, 0.313, 5.337], [9.187, 7.94, 10.911], [10.476, 7.641, 9.879], [9.89, 9.615, 12.971], [5.633, 3.453, 11.0], [7.554, 1.279, 13.96], [3.46, 2.145, 11.307], [4.683, 4.481, 6.89], [1.773, 6.347, 11.872], [5.362, 10.062, 16.163], [7.33, 5.128, 14.499], [9.868, 3.473, 12.37], [3.076, 2.492, 6.128], [8.783, 8.651, 12.326], [5.089, 6.721, 16.108], [6.43, 4.784, 8.773], [0.735, 6.366, 10.619], [9.149, 4.119, 7.786], [8.464, 6.27, 14.518], [2.651, 0.53, 7.663], [7.464, 9.666, 12.07], [9.586, 7.378, 6.772], [9.504, 0.503, 5.347], [8.792, 3.213, 5.346], [6.974, 1.133, 5.157], [4.127, 0.164, 9.864], [6.045, 9.573, 6.502], [4.935, 2.358, 11.95], [5.433, 1.809, 7.044], [8.686, 4.574, 6.292], [1.806, 7.748, 12.711], [7.267, 0.763, 12.469], [0.214, 4.316, 13.494], [1.196, 0.878, 8.297], [9.582, 2.584, 9.782], [10.424, 8.464, 5.874], [8.376, 2.605, 20.157], [1.969, 0.311, 13.684], [1.475, 2.567, 20.161], [8.279, 1.42, 18.432], [10.15, 1.261, 22.028], [3.216, 4.05, 19.634], [4.917, 8.071, 19.997], [1.394, 4.996, 19.544], [4.965, 1.372, 18.42], [10.177, 3.871, 19.641], [8.376, 6.281, 18.287], [6.705, 9.093, 19.619], [6.65, 5.04, 23.417], [4.22, 4.348, 15.274], [4.902, 8.992, 23.781], [4.938, 2.668, 20.108], [4.902, 7.624, 22.311], [3.255, 2.649, 18.063], [3.146, 3.789, 21.831], [6.65, 6.508, 22.022], [10.154, 3.789, 21.834], [10.15, 5.038, 23.42], [3.148, 1.26, 22.026], [8.576, 9.072, 16.712], [4.897, 3.742, 23.781], [1.403, 8.988, 23.783], [6.613, 5.307, 18.014], [10.149, 6.508, 22.026], [6.595, 0.576, 19.468], [1.402, 3.742, 23.793], [1.399, 0.931, 23.843], [8.4, 0.935, 23.842], [4.319, 9.329, 15.173], [8.396, 6.186, 23.84], [6.657, 3.787, 21.834], [4.901, 0.933, 23.835], [4.949, 5.259, 19.93], [4.901, 2.374, 22.31], [6.658, 9.037, 21.828], [1.614, 1.366, 18.391], [1.399, 7.623, 22.308], [1.399, 6.185, 23.84], [8.401, 7.625, 22.309], [10.167, 8.786, 19.728], [8.401, 5.108, 19.93], [8.46, 7.011, 15.983], [9.922, 7.721, 18.032], [1.062, 10.057, 19.102], [10.15, 10.285, 23.414], [2.965, 8.979, 19.626], [6.982, 7.881, 18.032], [5.077, 1.21, 16.212], [3.152, 6.509, 22.026], [6.652, 10.288, 23.413], [10.152, 9.038, 21.827], [3.145, 7.871, 18.019], [6.611, 4.038, 19.702], [8.338, 7.829, 20.205], [1.399, 2.376, 22.317], [8.402, 2.378, 22.315], [3.149, 10.285, 23.412], [8.405, 3.743, 23.792], [8.147, 7.509, 13.42], [3.464, 5.268, 17.952], [3.149, 5.037, 23.418], [6.654, 1.259, 22.023], [10.19, 2.22, 18.338], [4.902, 6.185, 23.843], [8.404, 8.992, 23.784], [4.913, 6.597, 18.216], [3.149, 9.037, 21.826], [1.38, 7.775, 20.203], [5.728, 9.576, 10.365], [6.784, 9.382, 15.638], [1.628, 0.968, 16.438], [6.392, 3.228, 15.263], [8.489, 0.724, 16.548], [5.291, 9.832, 17.781], [1.376, 6.171, 17.493], [5.847, 7.921, 14.67], [1.73, 1.194, 9.807], [4.697, 6.596, 13.605], [3.382, 0.385, 19.231], [9.892, 5.546, 14.193], [1.949, 8.845, 14.894], [6.68, 2.686, 17.982], [4.869, 2.658, 13.508], [2.864, 2.228, 14.93], [9.992, 0.886, 14.595], [8.69, 9.915, 18.738], [2.365, 9.762, 11.478]]}, "structure_after_r2SCAN": {"cell_angstrom": [10.5, 10.5, 29.0], "elements": "O Si Si Si O O O Si O O O O O O O Si O O Si Si O O Si O O Si O O Si O Si O Si O Si O O O Si O O O O O Si Si O O O Si O O O O Si O O Si O O O O O Si O Si O Si Si Si O O O O O Hf O Hf O O Hf Hf Hf Hf Hf O O O Hf O O O O Hf O Hf O O O O O O O O O O O O O Hf O Hf Hf O Hf Hf O O O O Hf Hf O O O Hf O O Hf O Hf Hf Hf O O O Hf O O O O Hf O O Mg O O La O O La Mg O O O O La O O La La O La", "tags": "1110101001101010110001001000111010000111111011110110101010000101001110101111211111112121212222212212122212221221222111112111222111222211221221211111111111111111111", "positions_angstrom": [[1.622, 4.846, 12.564], [4.694, 6.735, 11.727], [4.188, 5.785, 14.857], [6.634, 8.382, 7.414], [10.403, 9.084, 15.423], [3.826, 2.789, 8.729], [5.813, 0.815, 11.712], [9.465, 2.589, 8.182], [0.504, 2.255, 7.718], [6.004, 6.017, 11.091], [1.007, 8.827, 9.938], [0.215, 10.23, 7.676], [2.684, 6.315, 15.123], [9.564, 5.928, 5.995], [3.365, 6.042, 11.126], [0.152, 10.073, 6.04], [8.188, 1.611, 11.418], [8.049, 4.328, 10.858], [8.408, 1.641, 5.745], [4.251, 2.934, 7.19], [5.741, 6.997, 7.416], [4.703, 8.325, 11.516], [5.97, 5.375, 7.337], [7.142, 5.053, 6.273], [10.009, 4.703, 17.529], [5.689, 0.572, 6.007], [8.088, 7.968, 6.871], [10.138, 7.206, 8.305], [8.932, 3.001, 11.114], [0.887, 3.096, 14.432], [6.532, 4.668, 10.376], [8.391, 1.663, 7.38], [3.385, 1.558, 9.712], [6.766, 9.087, 8.856], [2.854, 0.858, 6.053], [1.548, 0.157, 5.381], [4.211, 0.313, 5.337], [9.181, 7.841, 10.796], [10.51, 7.581, 9.84], [9.889, 9.578, 12.758], [5.707, 3.391, 10.928], [7.623, 1.18, 13.839], [3.514, 2.104, 11.28], [4.683, 4.481, 6.89], [1.858, 6.237, 11.735], [5.582, 9.871, 15.85], [7.508, 4.949, 14.196], [9.934, 3.288, 12.353], [3.076, 2.492, 6.128], [8.796, 8.566, 12.182], [5.263, 6.571, 15.829], [6.43, 4.784, 8.773], [0.755, 6.289, 10.55], [9.149, 4.119, 7.786], [8.61, 6.103, 14.271], [2.651, 0.53, 7.663], [7.449, 9.541, 11.999], [9.586, 7.378, 6.772], [9.504, 0.503, 5.347], [8.792, 3.213, 5.346], [6.974, 1.133, 5.157], [4.126, 0.144, 9.798], [6.045, 9.573, 6.502], [5.024, 2.266, 11.835], [5.433, 1.809, 7.044], [8.686, 4.574, 6.292], [1.896, 7.601, 12.626], [7.318, 0.649, 12.362], [0.381, 4.185, 13.348], [1.196, 0.878, 8.297], [9.651, 2.547, 9.764], [10.424, 8.464, 5.874], [8.558, 2.361, 19.842], [2.038, 0.186, 13.515], [1.659, 2.331, 19.847], [8.461, 1.174, 18.132], [10.325, 1.023, 21.687], [3.397, 3.822, 19.299], [5.085, 7.831, 19.667], [1.558, 4.742, 19.234], [5.142, 1.13, 18.104], [10.343, 3.634, 19.301], [8.536, 6.047, 17.956], [6.883, 8.862, 19.298], [6.825, 4.802, 23.075], [4.359, 4.209, 15.064], [5.076, 8.754, 23.44], [5.109, 2.432, 19.782], [5.077, 7.386, 21.969], [3.425, 2.42, 17.728], [3.321, 3.552, 21.489], [6.825, 6.27, 21.681], [10.328, 3.551, 21.492], [10.325, 4.801, 23.078], [3.323, 1.022, 21.684], [8.771, 8.856, 16.418], [5.072, 3.505, 23.44], [1.578, 8.751, 23.441], [6.78, 5.064, 17.666], [10.324, 6.27, 21.685], [6.765, 0.34, 19.157], [1.577, 3.504, 23.452], [1.574, 0.694, 23.502], [8.575, 0.697, 23.501], [4.55, 9.17, 14.833], [8.571, 5.949, 23.499], [6.832, 3.55, 21.492], [5.076, 0.695, 23.494], [5.142, 5.023, 19.612], [5.076, 2.136, 21.968], [6.832, 8.799, 21.486], [1.802, 1.118, 18.11], [1.574, 7.386, 21.966], [1.574, 5.947, 23.499], [8.576, 7.388, 21.967], [10.347, 8.537, 19.403], [8.563, 4.863, 19.602], [8.604, 6.784, 15.755], [10.099, 7.483, 17.721], [1.247, 9.817, 18.822], [10.325, 10.048, 23.072], [3.134, 8.747, 19.293], [7.139, 7.64, 17.739], [5.266, 1.007, 15.941], [3.327, 6.271, 21.685], [6.827, 10.051, 23.071], [10.327, 8.8, 21.485], [3.314, 7.692, 17.663], [6.784, 3.804, 19.366], [8.52, 7.577, 19.878], [1.574, 2.138, 21.976], [8.577, 2.14, 21.974], [3.324, 10.047, 23.071], [8.58, 3.505, 23.45], [8.214, 7.392, 13.269], [3.63, 5.069, 17.668], [3.324, 4.8, 23.076], [6.829, 1.022, 21.681], [10.376, 1.977, 18.032], [5.077, 5.948, 23.502], [8.578, 8.754, 23.442], [5.096, 6.393, 17.896], [3.324, 8.799, 21.484], [1.561, 7.515, 19.858], [5.732, 9.592, 10.324], [6.995, 9.182, 15.346], [1.837, 0.658, 16.191], [6.556, 3.115, 15.098], [8.69, 0.49, 16.275], [5.476, 9.601, 17.463], [1.534, 5.961, 17.21], [6.058, 7.75, 14.321], [1.732, 1.182, 9.806], [4.775, 6.44, 13.389], [3.571, 0.151, 18.926], [10.077, 5.461, 13.977], [2.178, 8.731, 14.818], [6.87, 2.454, 17.678], [5.022, 2.495, 13.401], [3.04, 2.072, 14.729], [10.166, 0.758, 14.337], [8.867, 9.682, 18.466], [2.435, 9.652, 11.371]]}, "run_times": ["melt and quench of 2 cells with the learned potential PET-MAD, 64 runs (163 atoms): 2,056 to 5,463 s each on 4 vCPUs (AMD EPYC, Intel Xeon).", "r²SCAN relaxation, 126 runs (163 atoms): 130 to 1,142 s each on 16 vCPUs (AMD EPYC, Intel Xeon).", "HSE06 single point, 4 runs (163 atoms): 418 to 1,018 s each on 16 vCPUs (AMD EPYC, Intel Xeon)."]}